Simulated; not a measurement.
{"formula": "Gd2O2Te", "space_group": "I4/mmm", "property": "electronic permittivity and Born charges", "method": {"name": "HSE06 perturbation theory, with the ions held, on the structure from r²SCAN, in its magnetic order and averaged over that order's domains", "program": "dft", "known_error": "In our tests of HSE06 on 15 magnetic insulators, beside four in which it gave no value or didn't finish, the electronic permittivity was typically 6% from the measured one, and no crystal's mean error was much over 10%, except in two compounds of Eu, whose values were 20 and 51% too high."}, "notes": ["The indices and the reflectance, at normal incidence, hold well below the gap and above the vibrations, and the polarisability is by Clausius and Mossotti's relation. A single permittivity is a mean over directions, and the single index and the reflectance follow from the mean electronic permittivity. The principal indices are listed lowest first, and the birefringence is their spread.", "Tensors have x along a and y in the plane of a and b, and a Born tensor is that of the atom at its site's listed position, with a row for each direction of the field.", "The structure's stability wasn't tested in HSE06.", "The values leave out spin–orbit coupling.", "The remaining notes are on the crystal's structure and ground state.", "The gap in r²SCAN is typically 20 to 30% too narrow, by our tests.", "r²SCAN can choose the wrong magnetic order, or give one to a crystal that really has none."], "caution": "Some of these results are doubtful; see the notes after them.", "structure": {"cell": {"a": 3.963, "c": 12.617}, "sites": [["Gd", "4e", 0, 0, 0.3388], ["O", "4d", 0, 0.5, 0.25], ["Te", "2a", 0, 0, 0]], "relaxed_in": "r²SCAN", "starting_structure": "a measured one from the Crystallography Open Database"}, "values": {"electronic_permittivity": 6.22, "refractive_index": 2.49, "principal_refractive_indices": [2.306, 2.584, 2.584], "birefringence": 0.278, "reflectance_below_the_gap": 0.183, "electronic_polarisability_Å3_per_formula_unit": 15.0, "electronic_permittivity_tensor": [[6.68, 0, 0], [0, 6.68, 0], [0, 0, 5.32]], "born_charges_e": [{"site": "Gd", "mean": 4.23, "tensor": [[4.42, 0, 0], [0, 4.42, 0], [0, 0, 3.85]]}, {"site": "O", "mean": -2.98, "tensor": [[-3.01, 0, 0], [0, -3.01, 0], [0, 0, -2.92]]}, {"site": "Te", "mean": -2.49, "tensor": [[-2.81, 0, 0], [0, -2.81, 0], [0, 0, -1.86]]}]}, "ground_state": {"method": "r²SCAN", "program": "dft", "energy_above_hull_meV_per_atom": 0, "magnetic_order": "antiferromagnetic"}, "notes_on_the_results": {"notes": ["Those differ slightly, which adds to the error of any difference between the runs, and can by itself fail a check.", "The field's first k-mesh was too coarse, so HSE06's response is from a finer one.", "The remaining notes are on the crystal's structure and ground state.", "In rougher runs, whose k-points may differ, another magnetic order lies only 0.4 meV per Gd above the one that is given, and has a gap in r²SCAN that is about 0.3 eV narrower."]}, "run_times": {"this_property": ["HSE06 single point (10 atoms, 36 k-points, spin-polarised): 25 s on 16 vCPUs (Intel Xeon).", "HSE06 DFPT permittivity and Born charges with their ground state (10 atoms, 36 k-points, 48-point k-mesh for the field's response in a reduced basis, 18-point k-mesh for the exact exchange in that response, spin-polarised): 28 min on 32 vCPUs (AMD EPYC).", "HSE06 DFPT permittivity and Born charges with their ground state (10 atoms, 90 k-points, further k-points of its own for the field's response, spin-polarised): 9.0 min on 32 vCPUs (AMD EPYC).", "Together these used 20 vCPU-hours."]}}